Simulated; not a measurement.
{"material": "amorphous SiO₂/largely crystalline HfO₂ with an oxide layer of Pm, at 10.9×10¹⁴ cations/cm²", "family": "thinner and thicker dipole layers between amorphous silica and largely crystalline hafnia", "design": {"dopant": "Pm", "codopant": null, "share": 50, "cations": 12}, "added_cations_1e14_per_cm2": {"Pm": 10.88}, "method": "Learned potentials made this structure. NEP89 quenched the two films, and PET-MAD relaxed them, and then, with every mass set to 25 u, melted the middle of the stack at 5000 K, held it at 3200 K for 4.5 ps, cooled it to 1400 K in 9 ps and then to 100 K, and relaxed it. r²SCAN in our DFT code at 500 eV (PAW, Γ point, dipole correction) then relaxed it for up to 12 steps, towards 0.12 eV/Å. Atoms tagged 0 stayed where the potentials put them, and those tagged 2 moved as one body. The undoped stacks' and crystalline oxides' values were calculated beforehand in our DFT code, with the same PAW files. A threshold shift is the vacuum step of a blank, which is the same stack with a layer of HfO₂, less this stack's. The learned potential is poor for open 4f shells, so it melted La in place of Pm, and only the DFT relaxation tells the two apart. There Pm is trivalent, with its 4f electrons held in the core, so their levels are left out of the gap. The blank's layer has as many cations as this one. What HSE06 adds to the blank is taken from a blank with eight. No cell was tested for whether bonds still join the silica to the hafnia.", "check_against_measurements": "At this dose the method failed its check. With La, Al and Y, mean shifts from the blank were 0.37 V off, where predicting no shift gives 0.29, though the three came out in the measured order. From the stack with no layer, which wasn't the check's zero, they were 0.20 V off. The measured values were interpolated or scaled from other doses, and the other elements and quantities are unchecked at this one. No measured shift was compared for Pm.", "limits": "There is no silicon channel, gate metal or fixed charge, and the layer was put at the interface by hand. The potentials have no explicit long-range electrostatics. PET-MAD's energies favour large dipoles more than r²SCAN's do, so it probably exaggerates differences between layers. The slab's free faces can set its gap. The melt's height is fixed by an assumed volume for each oxide, which the added thickness mostly repeats.", "note": "This is one small glass. Its step scatters from glass to glass by 0.6 to 1.2 V, depending on the layer, so only the mean of many is a prediction. A state's shares are as our DFT code divides it among the atoms, and another division would give other shares.", "caution": "Some of these results are doubtful; see the notes after them.", "zero_of_the_shifts": "The blank only adds HfO₂ to HfO₂, which should shift nothing, yet its vacuum step lies 0.41 ± 0.05 V from that of the stack with no layer, for an unknown cause. So the zero of these shifts is unsure by about that much, and those from the blank were mostly more negative than the measured ones.", "threshold_shift_of_all_cells_V": {"mean": -0.833, "standard_error": 0.078, "cells": 128, "mean_from_the_stack_with_no_layer": -0.423}, "r2SCAN": {"vacuum_step_hafnia_less_silica_eV": -0.593, "slab_gap_eV": 4.342, "highest_filled_state_shares": {"Si": 0.0, "O": 0.95, "Hf": 0.04, "Pm": 0.0}, "lowest_empty_state_shares": {"Si": 0.05, "O": 0.6, "Hf": 0.08, "Pm": 0.27}, "threshold_shift_V": -0.67, "largest_force_left_eV_per_angstrom": 0.103, "dopants": {"Pm": {"effective_coordination_number": 5.23, "oxygen_bond_angstrom": 2.359, "share_of_its_oxygens_on_Si": 0.5, "share_of_its_oxygens_on_Hf": 0.39}}, "Si_O_Si_bridges": 39, "oxygens_on_one_Si": 18, "O_O_bonds": 0}, "structure_from_the_learned_potentials": {"cell_angstrom": [10.5, 10.5, 31.0], "elements": "Si Si O O Si O Si O Si Si O O O O O O Si O O Si O O Si O O O O O Si O O O O Si O O Si Si O O Si O Si Si O O Si Si O O O O O O Si O O O O O O O Si O O Si O Si Si O O Si O O O Hf Hf O Hf Hf O Hf Hf O O O O O O Hf O O O O O O O O O Hf Hf O O O Hf Hf O O O Hf O O O O Hf O Hf O O Hf Hf O Hf Hf Hf Hf O O O O O Hf O Hf O O O O O Hf O O O Hf O Pm O O O O Pm Pm Pm O Pm Pm Pm Pm Pm O O O O O Pm O O O Pm O O Pm O O", "tags": "101011110001111000100001101100000001100111100011101010011100011000010001112212221112122122111221222121121112122221211122121121211122221121211122111111111111111111111111111111", "positions_angstrom": [[1.577, 2.967, 14.826], [3.743, 7.962, 6.261], [9.656, 9.669, 10.264], [6.683, 7.696, 8.156], [8.87, 7.558, 12.164], [1.199, 7.833, 9.66], [0.523, 0.226, 18.121], [2.681, 5.6, 9.273], [7.82, 4.75, 7.314], [2.595, 2.684, 7.59], [5.491, 1.182, 6.427], [4.527, 9.296, 13.252], [0.035, 3.052, 15.363], [8.182, 1.18, 11.281], [6.914, 9.782, 9.893], [7.615, 5.301, 8.833], [2.109, 6.927, 8.57], [10.08, 1.79, 8.427], [6.055, 6.509, 10.623], [6.416, 6.373, 9.041], [4.412, 10.348, 8.39], [3.906, 3.559, 7.91], [4.159, 0.345, 6.853], [0.475, 0.004, 19.791], [8.089, 9.059, 12.184], [9.396, 4.462, 7.151], [5.43, 5.137, 12.906], [4.89, 0.415, 10.974], [6.806, 7.455, 6.544], [1.114, 6.364, 7.439], [6.284, 1.548, 8.924], [2.072, 2.208, 9.027], [2.573, 7.153, 5.409], [4.028, 4.717, 9.031], [5.128, 5.672, 8.378], [10.309, 3.57, 10.264], [10.059, 8.214, 9.67], [6.64, 1.864, 7.358], [7.368, 5.939, 6.289], [2.339, 4.413, 14.943], [8.938, 2.715, 14.95], [2.521, 1.919, 15.63], [1.334, 1.165, 12.437], [9.496, 8.738, 6.616], [3.752, 9.564, 5.961], [1.523, 3.654, 6.917], [4.4, 0.254, 12.518], [0.548, 2.277, 9.665], [4.516, 4.386, 10.547], [0.493, 5.216, 5.221], [7.944, 6.516, 12.912], [6.892, 3.44, 7.081], [1.615, 2.568, 13.22], [9.544, 8.254, 8.177], [1.056, 6.641, 5.846], [9.241, 7.148, 10.593], [1.929, 10.061, 17.584], [0.762, 1.304, 10.952], [3.296, 7.754, 7.825], [2.926, 1.389, 6.7], [8.011, 1.134, 6.961], [2.73, 0.278, 12.342], [4.856, 5.715, 11.518], [10.473, 7.84, 5.664], [5.292, 7.533, 5.928], [9.605, 1.288, 6.933], [10.063, 10.273, 6.551], [5.598, 0.2, 9.54], [0.107, 3.94, 6.213], [7.954, 8.522, 6.074], [10.096, 2.412, 5.824], [8.19, 10.136, 10.91], [5.885, 2.274, 22.113], [8.643, 5.781, 21.867], [2.002, 4.033, 23.962], [8.722, 0.532, 25.344], [7.224, 2.306, 20.401], [4.721, 7.537, 23.768], [3.475, 0.534, 25.353], [6.136, 2.283, 24.243], [9.768, 9.999, 17.36], [1.947, 9.218, 20.527], [6.561, 4.208, 17.248], [9.973, 4.036, 23.758], [0.59, 2.238, 22.097], [9.972, 0.534, 23.761], [4.771, 2.287, 25.72], [3.364, 9.274, 21.996], [4.721, 0.537, 23.766], [0.889, 5.784, 24.244], [6.998, 9.157, 18.387], [0.626, 4.268, 20.012], [5.911, 0.581, 20.122], [9.97, 7.535, 23.758], [2.002, 7.536, 23.963], [8.382, 7.553, 20.082], [10.02, 2.286, 25.718], [7.58, 9.285, 25.767], [7.579, 5.78, 25.772], [7.23, 9.359, 20.476], [6.136, 9.284, 24.245], [8.508, 4.053, 20.058], [3.384, 10.488, 19.795], [2.329, 2.284, 25.779], [9.767, 7.508, 21.666], [9.84, 0.615, 21.603], [5.838, 7.523, 20.173], [2.33, 9.284, 25.778], [8.696, 9.321, 21.875], [3.474, 7.534, 25.355], [7.251, 0.534, 23.952], [4.721, 4.041, 23.768], [2.001, 0.534, 23.965], [2.441, 5.453, 18.312], [0.889, 2.283, 24.247], [8.398, 0.583, 20.033], [7.194, 5.778, 20.432], [5.881, 5.806, 22.11], [10.021, 9.28, 25.718], [8.725, 7.53, 25.344], [9.91, 4.004, 21.645], [7.578, 2.281, 25.767], [4.473, 0.555, 21.539], [4.498, 7.495, 21.67], [0.888, 9.283, 24.246], [1.85, 5.892, 20.147], [7.252, 4.034, 23.953], [7.276, 5.764, 18.296], [5.881, 4.079, 20.104], [3.403, 5.59, 21.434], [7.248, 7.532, 23.96], [3.474, 4.034, 25.354], [10.02, 5.781, 25.715], [8.724, 4.031, 25.343], [0.674, 5.835, 22.094], [0.677, 9.322, 22.115], [4.771, 5.784, 25.73], [8.617, 1.142, 15.223], [2.328, 5.784, 25.774], [4.591, 3.942, 21.651], [4.079, 7.898, 16.231], [5.882, 9.286, 22.059], [4.773, 9.286, 25.724], [6.134, 5.781, 24.251], [4.812, 1.417, 13.539], [8.324, 3.448, 11.32], [8.623, 3.238, 13.479], [8.156, 3.58, 16.119], [1.683, 8.404, 14.75], [7.302, 2.523, 18.319], [3.274, 10.052, 15.392], [8.793, 7.604, 17.696], [6.238, 7.162, 14.342], [3.59, 2.378, 20.936], [10.009, 3.89, 17.999], [2.084, 8.246, 12.491], [2.083, 6.401, 16.292], [7.248, 0.568, 17.171], [4.631, 3.548, 14.544], [4.79, 0.223, 17.104], [3.628, 6.704, 11.828], [0.431, 0.204, 13.319], [7.857, 8.322, 15.6], [0.615, 7.563, 20.067], [4.648, 8.653, 18.279], [10.376, 6.035, 17.076], [8.623, 2.299, 21.861], [0.696, 1.844, 17.988], [9.756, 9.474, 14.729], [3.171, 7.666, 19.99], [10.294, 7.828, 12.885], [3.331, 1.83, 18.227], [4.885, 3.173, 16.943], [5.947, 5.269, 15.636]]}, "structure_after_r2SCAN": {"cell_angstrom": [10.5, 10.5, 31.0], "elements": "Si Si O O Si O Si O Si Si O O O O O O Si O O Si O O Si O O O O O Si O O O O Si O O Si Si O O Si O Si Si O O Si Si O O O O O O Si O O O O O O O Si O O Si O Si Si O O Si O O O Hf Hf O Hf Hf O Hf Hf O O O O O O Hf O O O O O O O O O Hf Hf O O O Hf Hf O O O Hf O O O O Hf O Hf O O Hf Hf O Hf Hf Hf Hf O O O O O Hf O Hf O O O O O Hf O O O Hf O Pm O O O O Pm Pm Pm O Pm Pm Pm Pm Pm O O O O O Pm O O O Pm O O Pm O O", "tags": "101011110001111000100001101100000001100111100011101010011100011000010001112212221112122122111221222121121112122221211122121121211122221121211122111111111111111111111111111111", "positions_angstrom": [[2.002, 2.751, 14.669], [3.743, 7.962, 6.261], [9.695, 9.692, 10.23], [6.683, 7.696, 8.156], [8.991, 7.488, 12.093], [1.253, 7.876, 9.644], [1.092, 0.001, 17.748], [2.689, 5.611, 9.284], [7.82, 4.75, 7.314], [2.595, 2.684, 7.59], [5.491, 1.182, 6.427], [4.432, 9.12, 12.947], [0.463, 2.79, 15.222], [8.139, 1.136, 11.234], [6.962, 9.732, 9.817], [7.615, 5.301, 8.833], [2.109, 6.927, 8.57], [10.08, 1.79, 8.427], [6.035, 6.456, 10.63], [6.416, 6.373, 9.041], [4.412, 10.348, 8.39], [3.906, 3.559, 7.91], [4.159, 0.345, 6.853], [1.203, -0.258, 19.401], [8.149, 8.96, 12.111], [9.396, 4.462, 7.151], [5.611, 4.879, 12.864], [5.012, 0.451, 10.911], [6.806, 7.455, 6.544], [1.114, 6.364, 7.439], [6.284, 1.548, 8.924], [2.072, 2.208, 9.027], [2.573, 7.153, 5.409], [4.028, 4.717, 9.031], [5.128, 5.672, 8.378], [10.325, 3.618, 10.184], [10.109, 8.242, 9.652], [6.64, 1.864, 7.358], [7.368, 5.939, 6.289], [2.786, 4.189, 14.81], [9.348, 2.525, 14.781], [3.014, 1.75, 15.463], [1.459, 1.1, 12.31], [9.496, 8.738, 6.616], [3.752, 9.564, 5.961], [1.523, 3.654, 6.917], [4.387, 0.126, 12.342], [0.549, 2.3, 9.646], [4.532, 4.308, 10.516], [0.493, 5.216, 5.221], [8.142, 6.314, 12.734], [6.892, 3.44, 7.081], [1.996, 2.449, 13.056], [9.544, 8.254, 8.177], [1.056, 6.641, 5.846], [9.328, 7.126, 10.514], [2.554, 9.937, 17.244], [0.686, 1.34, 10.939], [3.296, 7.754, 7.825], [2.926, 1.389, 6.7], [8.011, 1.134, 6.961], [2.757, 0.143, 11.974], [4.929, 5.555, 11.557], [10.473, 7.84, 5.664], [5.292, 7.533, 5.928], [9.605, 1.288, 6.933], [10.063, 10.273, 6.551], [5.658, 0.166, 9.487], [0.107, 3.94, 6.213], [7.954, 8.522, 6.074], [10.096, 2.412, 5.824], [8.211, 10.089, 10.879], [6.681, 2.074, 21.613], [9.47, 5.588, 21.417], [2.835, 3.801, 23.47], [9.554, 0.3, 24.852], [8.07, 2.058, 19.999], [5.553, 7.306, 23.276], [4.308, 0.302, 24.861], [6.969, 2.052, 23.751], [10.428, 9.636, 16.991], [2.734, 8.987, 20.072], [7.081, 3.911, 17.146], [10.805, 3.804, 23.266], [1.432, 2.016, 21.591], [10.804, 0.303, 23.27], [5.604, 2.055, 25.228], [4.163, 9.044, 21.544], [5.554, 0.306, 23.274], [1.721, 5.552, 23.752], [7.627, 8.917, 17.953], [1.393, 4.085, 19.438], [6.71, 0.398, 19.596], [10.802, 7.303, 23.267], [2.834, 7.304, 23.472], [9.175, 7.346, 19.61], [10.852, 2.055, 25.226], [8.412, 9.053, 25.276], [8.411, 5.548, 25.281], [8.019, 9.127, 20.001], [6.968, 9.052, 23.754], [9.276, 3.83, 19.694], [4.193, 10.219, 19.348], [3.161, 2.052, 25.287], [10.589, 7.293, 21.185], [10.633, 0.373, 21.161], [6.614, 7.267, 19.714], [3.162, 9.053, 25.286], [9.494, 9.069, 21.42], [4.306, 7.302, 24.863], [8.083, 0.302, 23.46], [5.554, 3.81, 23.276], [2.834, 0.302, 23.473], [3.385, 5.439, 17.803], [1.721, 2.052, 23.755], [9.176, 0.343, 19.635], [8.021, 5.582, 19.996], [6.682, 5.526, 21.616], [10.853, 9.048, 25.226], [9.557, 7.299, 24.853], [10.778, 3.781, 21.16], [8.41, 2.05, 25.275], [5.286, 0.316, 21.038], [5.275, 7.252, 21.189], [1.72, 9.051, 23.755], [2.643, 5.671, 19.589], [8.084, 3.802, 23.461], [8.12, 5.511, 17.89], [6.63, 3.886, 19.485], [4.203, 5.346, 20.896], [8.08, 7.3, 23.468], [4.306, 3.802, 24.862], [10.852, 5.55, 25.223], [9.557, 3.8, 24.851], [1.504, 5.584, 21.603], [1.487, 9.074, 21.66], [5.603, 5.553, 25.238], [8.894, 0.991, 15.126], [3.16, 5.553, 25.282], [5.393, 3.72, 21.121], [4.666, 7.651, 15.763], [6.678, 9.089, 21.555], [5.605, 9.055, 25.232], [6.966, 5.55, 23.759], [4.848, 1.134, 13.496], [8.456, 3.353, 11.304], [9.122, 3.016, 13.292], [8.622, 3.559, 15.825], [1.97, 8.26, 14.61], [8.225, 2.308, 17.949], [3.724, 9.781, 15.161], [9.416, 7.334, 17.265], [6.598, 6.72, 14.363], [4.402, 2.154, 20.372], [10.472, 3.651, 17.606], [2.261, 8.133, 12.368], [2.576, 6.224, 15.885], [7.503, 0.433, 16.938], [4.947, 3.226, 14.553], [5.287, -0.193, 16.754], [3.678, 6.469, 11.975], [0.63, 0.232, 13.332], [8.32, 7.918, 15.334], [1.434, 7.344, 19.597], [5.376, 8.267, 17.824], [11.048, 5.779, 16.813], [9.456, 2.068, 21.447], [1.163, 1.62, 17.671], [10.079, 9.335, 14.597], [3.977, 7.467, 19.536], [10.43, 7.831, 12.768], [3.845, 1.453, 17.884], [5.652, 2.498, 16.731], [6.184, 4.917, 15.642]]}, "notes_on_the_results": {"known_limit": "Where our DFT code holds a lanthanide's 4f shell in the core, it uses pslibrary's PAW files with an added f projector. That projector was set by agreement with VASP, so a repeat in VASP isn't wholly independent. "}, "run_times": ["melt and quench of 2 cells with the learned potential PET-MAD, 64 runs (174 atoms): 4,081 to 6,000 s each on 4 vCPUs (AMD EPYC).", "r²SCAN relaxation in our DFT code, 128 runs (174 atoms): 169 to 997 s each on 16 vCPUs (AMD EPYC, Intel Xeon).", "HSE06 single point in our DFT code, 4 runs (174 atoms): 548 to 1,548 s each on 16 vCPUs (AMD EPYC, Intel Xeon)."]}